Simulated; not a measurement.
{"formula": "Ti3InC", "space_group": "Pm-3m", "property": "phonon spectrum", "method": {"name": "harmonic phonons by finite displacements in r²SCAN", "program": "The DFT code for the forces and phonopy 4.13 for the interpolation, with our own scripts for the force constants and sums", "known_error": "In our tests on crystals that r²SCAN makes metals without moments, the entropy at 298 K was typically 2% from the measured one and at worst 13% too low (13 crystals), the highest optical frequency at Γ, without any longitudinal shift, typically 4% and at worst 14% (14), and the zone's boundary wasn't tested."}, "notes": ["The force constants are from frozen waves at 5 distinct wavevectors, on a superlattice that is at least 11 Å across.", "The electrons are smeared by 0.15 eV, which weakens any anomaly that comes from the Fermi surface.", "The sums over the modes are given whether or not the crystal survives to each temperature, and leave out anharmonicity, thermal expansion and the electrons' part.", "The k-points can move a metal's low modes far: in our tests a denser mesh raised one by half in one metal, and made a large imaginary one real in another.", "An instability that the Fermi surface causes between the calculated wavevectors could be missed, as could a weak one to a uniform strain.", "The Debye temperature is that of a Debye spectrum with the same mean frequency, and can lie far from the usual one, which rests on the sound waves.", "The dispersion's lines are in the reciprocal axes of the conventional cell, and run from Γ up to the wave that doubles the primitive cell. A point with * is interpolated, which is least sure for the lowest branches, and can make a real mode imaginary."], "values": {"has_imaginary_modes": false, "highest_frequency_cm-1": 640, "optical_frequencies_at_gamma_cm-1": [171, 171, 171, 236, 236, 236, 267, 267, 267, 640, 640, 640], "frequencies_at_zone_boundary_cm-1": {"M": [93, 98, 98, 138, 181, 198, 198, 207, 207, 263, 298, 346, 589, 589, 624], "R": [109, 109, 109, 144, 144, 144, 272, 272, 272, 308, 308, 382, 594, 594, 594], "X": [122, 122, 144, 163, 163, 181, 223, 223, 225, 236, 236, 320, 607, 632, 632]}, "dispersion_cm-1": {"(ζ, 0, 0)": {"ζ = 0": [0, 0, 0, 171, 171, 171, 236, 236, 236, 267, 267, 267, 640, 640, 640], "ζ = 1/8*": [36, 36, 62, 170, 170, 177, 235, 235, 246, 261, 262, 262, 635, 639, 639], "ζ = 1/4*": [72, 72, 106, 169, 169, 183, 233, 233, 246, 251, 251, 275, 623, 636, 636], "ζ = 3/8*": [105, 105, 133, 166, 166, 182, 228, 228, 231, 239, 239, 307, 612, 633, 633], "ζ = 1/2": [122, 122, 144, 163, 163, 181, 223, 223, 225, 236, 236, 320, 607, 632, 632]}, "(ζ, ζ, 0)": {"ζ = 0": [0, 0, 0, 171, 171, 171, 236, 236, 236, 267, 267, 267, 640, 640, 640], "ζ = 1/8*": [49, 51, 84, 170, 175, 178, 234, 239, 246, 256, 258, 261, 633, 634, 637], "ζ = 1/4*": [78, 95, 133, 167, 177, 179, 220, 227, 235, 250, 264, 287, 615, 619, 632], "ζ = 3/8*": [84, 115, 129, 138, 169, 197, 210, 210, 212, 258, 287, 328, 597, 599, 626], "ζ = 1/2": [93, 98, 98, 138, 181, 198, 198, 207, 207, 263, 298, 346, 589, 589, 624]}, "(ζ, ζ, ζ)": {"ζ = 0": [0, 0, 0, 171, 171, 171, 236, 236, 236, 267, 267, 267, 640, 640, 640], "ζ = 1/8*": [61, 61, 100, 173, 177, 177, 236, 236, 248, 250, 259, 259, 631, 633, 633], "ζ = 1/4": [96, 96, 139, 168, 168, 198, 200, 237, 237, 266, 266, 298, 610, 615, 615], "ζ = 3/8*": [109, 109, 119, 144, 144, 157, 249, 262, 262, 291, 291, 356, 596, 598, 598], "ζ = 1/2": [109, 109, 109, 144, 144, 144, 272, 272, 272, 308, 308, 382, 594, 594, 594]}}, "density_of_states": {"bin_width_cm-1": 40, "percent_of_modes": [0, 2, 13, 10, 16, 16, 15, 5, 3, 0, 0, 0, 0, 0, 5, 15]}, "mean_frequency_cm-1": 280, "mean_frequency_by_element_cm-1": {"Ti": 232, "In": 133, "C": 569}, "debye_temperature_of_the_mean_frequency_K": 537, "widest_gap_cm-1": 207, "branch_groups": [{"branches": 12, "range_cm-1": [0, 382], "kinetic_energy_percent": {"Ti": 72, "In": 25}}, {"branches": 3, "range_cm-1": [589, 640], "kinetic_energy_percent": {"C": 89, "Ti": 11}}], "zero_point_energy_meV_per_atom": 52.1, "vibrational_free_energy_meV_per_atom": {"50 K": 52, "100 K": 50, "200 K": 38, "298 K": 17, "600 K": -86, "1000 K": -280}, "vibrational_entropy_J_per_K_mol_atoms": {"50 K": 1.4, "100 K": 6.4, "200 K": 16.5, "298 K": 24.3, "600 K": 40.1, "1000 K": 52.4}, "isochoric_heat_capacity_J_per_K_mol_atoms": {"50 K": 3.8, "100 K": 11.0, "200 K": 17.9, "298 K": 20.9, "600 K": 23.7, "1000 K": 24.5}, "isochoric_specific_heat_at_298_K_J_per_g_K": 0.387, "mean_on_site_force_constant_N_per_m": {"Ti": 180, "In": 132, "C": 240}, "rms_displacement_along_one_axis_at_298_K_Å": {"Ti": 0.071, "In": 0.07, "C": 0.066}, "rms_displacement_along_one_axis_at_0_K_Å": {"Ti": 0.042, "In": 0.035, "C": 0.053}}, "structure": {"cell": {"a": 4.232}, "sites": [["Ti", "3c", 0, 0.5, 0.5], ["In", "1a", 0, 0, 0], ["C", "1b", 0.5, 0.5, 0.5]], "relaxed_in": "r²SCAN", "starting_structure": "a calculated one from the Materials Project"}, "ground_state": {"method": "r²SCAN", "program": "dft", "energy_above_hull_meV_per_atom": 0, "magnetic_order": "none"}, "notes_on_the_results": {"notes": ["The zone's boundary is listed only where a wave doubles the cell. The softest mode there has 100% of its kinetic energy on Ti. Ti moves furthest."]}, "run_times": {"this_property": ["r²SCAN single point, 10 runs: from 5 s (5 atoms, 12×12×12 k-mesh) to 9.7 min (20 atoms, 432 k-points) on 4 vCPUs, summing to 25 min.", "r²SCAN single point (10 atoms, 864 k-points): 4 s on one H100 GPU.", "r²SCAN single point (10 atoms, 864 k-points): 28 s on 16 vCPUs (AMD EPYC).", "phonopy, phonon spectrum and thermal properties from given force constants (5 atoms): 1 s on 4 vCPUs (Intel Xeon).", "phonopy, phonon density of states from given force constants (5 atoms): 3 s on 4 vCPUs (AMD EPYC).", "phonopy, phonon dispersion from given force constants (5 atoms): 1 s on 4 vCPUs (Intel Xeon).", "Together these used 1.8 vCPU-hours and 4 s of an H100."]}}